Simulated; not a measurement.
{"material": "amorphous SiO₂/largely crystalline HfO₂ with an oxide layer of 75% In and 25% Ca", "family": "dipole layers between amorphous silica and largely crystalline hafnia", "design": {"dopant": "Ca", "codopant": "In", "share": 75}, "added_cations_1e14_per_cm2": {"Ca": 1.81, "In": 5.44}, "method": "Learned potentials made this structure. NEP89 quenched the two films, and PET-MAD relaxed them, and then, with every mass set to 25 u, melted the middle of the stack at 5000 K, held it at 3200 K for 4.5 ps, cooled it to 1400 K in 9 ps and then to 100 K, and relaxed it. r²SCAN at 500 eV (PAW, Γ point, dipole correction) then relaxed it for up to 12 steps, towards 0.12 eV/Å. Atoms tagged 0 stayed where the potentials put them, and those tagged 2 moved as one body. The undoped stacks' and crystalline oxides' values were calculated beforehand in the DFT code, with the same PAW files. A threshold shift is the vacuum step of a blank, which is the same stack with a layer of HfO₂, less this stack's.", "check_against_measurements": "This method missed its check: for six elements, differences between mean shifts were 0.32 V off, where 0.25 was allowed and predicting no change gives 0.44. That supports a large change's direction, and not its size. The other quantities are unchecked. No measured shift was compared for Ca. No measured shift was compared for In.", "limits": "There is no silicon channel, gate metal or fixed charge, and the layer was put at the interface by hand. The potentials have no explicit long-range electrostatics. PET-MAD's energies favour large dipoles more than r²SCAN's do, so it probably exaggerates differences between layers. The slab's free faces can set its gap. The melt's height is fixed by an assumed volume for each oxide, which the added thickness mostly repeats.", "note": "This is one small glass. Its step scatters from glass to glass by 0.6 to 1.2 V, depending on the layer, so only the mean of many is a prediction. A state's shares are as the DFT code divides it among the atoms, and another division would give other shares.", "zero_of_the_shifts": "The blank only adds HfO₂ to HfO₂, which should shift nothing, yet its vacuum step lies 0.26 ± 0.05 V from that of the stack with no layer, for an unknown cause. So the zero of these shifts is unsure by about that much, and those from the blank were mostly more negative than the measured ones.", "threshold_shift_of_all_cells_V": {"mean": -0.485, "standard_error": 0.079, "cells": 127, "mean_from_the_stack_with_no_layer": -0.219}, "r2SCAN": {"vacuum_step_hafnia_less_silica_eV": 0.071, "slab_gap_eV": 2.539, "highest_filled_state_shares": {"O": 0.96, "Si": 0.0, "Hf": 0.04, "Ca": 0.0, "In": 0.0}, "lowest_empty_state_shares": {"O": 0.51, "Si": 0.02, "Hf": 0.04, "Ca": 0.01, "In": 0.42}, "threshold_shift_V": -1.467, "largest_force_left_eV_per_angstrom": 0.382, "dopants": {"Ca": {"effective_coordination_number": 5.13, "oxygen_bond_angstrom": 2.357, "share_of_its_oxygens_on_Si": 0.78, "share_of_its_oxygens_on_Hf": 0.33}, "In": {"effective_coordination_number": 4.66, "oxygen_bond_angstrom": 2.117, "share_of_its_oxygens_on_Si": 0.24, "share_of_its_oxygens_on_Hf": 0.8}}, "Si_O_Si_bridges": 42, "oxygens_on_one_Si": 12, "O_O_bonds": 0}, "structure_from_the_learned_potentials": {"cell_angstrom": [10.5, 10.5, 29.0], "elements": "O O Si O Si O O O O O Si Si O O O O O O O Si O O Si O O O O O Si O O O O Si O Si O Si O O Si O O O Si O O O Si O Si Si Si Si Si O O O O O O O O O Si Si Si Si O Si O Si O O O Hf O O O O O O O Hf Hf O O O O O Hf Hf O O O O O O Hf Hf O O Hf O Hf O O Hf Hf O Hf Hf O O Hf O Hf O O Hf O O O O O O Hf O Hf O O Hf O O O Hf O Hf Hf O O Hf Hf O Ca O O Ca O O In In O In O In O In O O In O O", "tags": "1110110010000111110001001100101010111010100110110100000000110000011111112122121211122221112122111121111112211221122212222121222211221112112221121111111111111111111", "positions_angstrom": [[3.433, 1.567, 12.786], [10.221, 4.576, 9.538], [1.263, 0.721, 9.369], [2.556, 7.418, 8.748], [6.569, 7.752, 15.855], [6.882, 1.789, 13.437], [2.048, 0.667, 7.921], [3.734, 3.728, 5.988], [1.302, 9.652, 9.85], [0.396, 8.59, 7.704], [4.088, 7.032, 8.398], [5.14, 9.681, 6.869], [4.251, 5.845, 7.311], [5.921, 8.006, 17.395], [2.974, 3.716, 11.709], [7.352, 4.116, 12.41], [0.275, 7.237, 9.965], [5.698, 5.563, 18.142], [7.866, 5.01, 7.599], [4.957, 4.532, 6.672], [5.914, 10.472, 8.071], [8.236, 10.434, 9.329], [1.022, 4.642, 8.562], [4.654, 8.32, 7.608], [8.408, 1.62, 11.218], [6.494, 8.679, 10.128], [7.579, 8.41, 7.899], [7.849, 2.363, 8.338], [7.916, 0.786, 12.675], [9.134, 9.117, 5.827], [7.162, 9.866, 12.452], [1.551, 3.405, 7.65], [6.972, 4.38, 9.944], [1.189, 8.236, 9.052], [5.313, 0.67, 11.186], [10.278, 5.845, 10.606], [4.865, 8.518, 11.95], [7.139, 3.821, 8.418], [3.283, 6.281, 12.023], [9.204, 5.132, 5.456], [2.378, 5.185, 11.306], [6.347, 9.361, 5.794], [3.873, 10.435, 6.196], [2.219, 5.046, 9.639], [5.54, 10.055, 12.268], [7.524, 7.031, 5.712], [6.393, 6.426, 11.679], [10.28, 1.423, 9.223], [2.306, 0.413, 6.338], [1.014, 2.456, 13.095], [7.704, 5.474, 6.05], [7.001, 9.549, 8.894], [0.225, 5.644, 5.843], [2.143, 3.384, 6.108], [7.676, 8.526, 6.274], [5.615, 3.677, 7.889], [6.231, 4.824, 5.644], [2.024, 1.841, 5.604], [4.833, 6.71, 9.757], [7.439, 9.032, 15.407], [0.423, 7.21, 5.387], [0.58, 5.734, 7.437], [1.295, 9.807, 5.672], [1.266, 4.502, 5.279], [0.193, 8.676, 6.112], [5.64, 7.554, 10.854], [7.403, 5.212, 11.304], [8.687, 1.442, 9.553], [8.813, 5.992, 11.193], [3.874, 0.951, 14.221], [2.587, 0.583, 15.11], [2.199, 2.289, 12.035], [9.198, 6.887, 21.887], [1.925, 1.585, 10.588], [7.448, 9.64, 23.66], [5.7, 8.351, 23.28], [2.197, 5.482, 18.018], [2.202, 4.367, 21.697], [7.288, 8.277, 19.722], [3.952, 1.957, 23.719], [0.562, 8.307, 19.908], [0.092, 4.132, 15.049], [3.972, 3.042, 19.415], [9.204, 3.108, 23.285], [0.449, 0.523, 22.186], [5.706, 4.359, 21.7], [0.454, 1.957, 23.714], [10.396, 8.82, 15.755], [2.147, 0.093, 17.936], [9.232, 7.828, 18.211], [9.198, 8.352, 23.279], [9.214, 9.293, 19.603], [3.945, 9.641, 23.654], [7.449, 7.2, 23.707], [9.129, 0.035, 17.988], [0.21, 0.923, 16.173], [4.027, 8.278, 19.547], [7.524, 5.491, 20.031], [7.45, 5.768, 22.18], [9.016, 10.238, 15.612], [9.239, 5.331, 18.05], [0.596, 2.955, 19.659], [5.644, 9.506, 19.573], [7.399, 2.978, 19.768], [2.248, 4.187, 19.552], [3.947, 7.202, 23.706], [3.95, 4.397, 23.652], [0.383, 1.439, 18.246], [2.254, 9.367, 19.583], [0.445, 9.642, 23.651], [3.948, 5.77, 22.18], [7.482, 6.751, 18.394], [5.62, 0.369, 18.09], [7.454, 1.955, 23.721], [3.95, 0.523, 22.192], [0.451, 4.398, 23.648], [5.7, 4.149, 19.53], [5.704, 9.61, 21.702], [2.2, 6.89, 21.882], [5.704, 3.105, 23.287], [2.202, 1.637, 21.898], [0.432, 5.425, 20.081], [5.699, 6.884, 21.89], [3.882, 0.254, 20.072], [2.197, 9.613, 21.696], [9.202, 4.362, 21.697], [2.203, 3.109, 23.283], [5.703, 1.634, 21.905], [1.704, 9.39, 16.107], [7.461, 0.273, 20.03], [9.2, 1.638, 21.901], [7.451, 0.52, 22.193], [9.216, 2.633, 18.04], [7.752, 3.918, 15.026], [7.671, 6.577, 16.273], [2.199, 8.354, 23.276], [2.149, 8.1, 17.7], [7.469, 1.486, 18.329], [0.449, 5.772, 22.175], [7.454, 4.396, 23.655], [9.194, 9.613, 21.7], [9.263, 4.019, 19.614], [6.501, 2.555, 15.514], [0.45, 7.202, 23.702], [9.282, 3.311, 13.318], [6.073, 2.898, 17.505], [3.937, 5.458, 20.091], [5.513, 2.76, 11.817], [4.578, 2.159, 15.026], [0.803, 5.36, 11.781], [9.067, 5.008, 16.055], [3.936, 6.718, 18.182], [9.152, 0.606, 13.704], [0.535, 6.782, 18.432], [5.495, 7.168, 14.824], [3.838, 1.486, 18.082], [0.409, 0.294, 19.971], [1.307, 2.486, 15.347], [4.824, 10.212, 13.763], [2.581, 8.27, 14.817], [3.912, 7.465, 13.614], [7.649, 1.18, 16.229], [2.057, 2.621, 17.416]]}, "structure_after_r2SCAN": {"cell_angstrom": [10.5, 10.5, 29.0], "elements": "O O Si O Si O O O O O Si Si O O O O O O O Si O O Si O O O O O Si O O O O Si O Si O Si O O Si O O O Si O O O Si O Si Si Si Si Si O O O O O O O O O Si Si Si Si O Si O Si O O O Hf O O O O O O O Hf Hf O O O O O Hf Hf O O O O O O Hf Hf O O Hf O Hf O O Hf Hf O Hf Hf O O Hf O Hf O O Hf O O O O O O Hf O Hf O O Hf O O O Hf O Hf Hf O O Hf Hf O Ca O O Ca O O In In O In O In O In O O In O O", "tags": "1110110010000111110001001100101010111010100110110100000000110000011111112122121211122221112122111121111112211221122212222121222211221112112221121111111111111111111", "positions_angstrom": [[2.956, 1.025, 12.714], [10.226, 4.574, 9.538], [1.204, 0.701, 9.31], [2.556, 7.418, 8.748], [6.414, 7.685, 15.685], [7.069, 1.766, 13.25], [2.048, 0.667, 7.921], [3.734, 3.728, 5.988], [1.278, 9.653, 9.839], [0.396, 8.59, 7.704], [4.088, 7.032, 8.398], [5.14, 9.681, 6.869], [4.251, 5.845, 7.311], [5.936, 7.942, 17.264], [2.93, 3.524, 11.766], [7.247, 4.171, 12.415], [0.293, 7.217, 9.972], [5.532, 5.37, 17.809], [7.866, 5.01, 7.599], [4.957, 4.532, 6.672], [5.914, 10.472, 8.071], [8.228, 10.418, 9.34], [1.022, 4.642, 8.562], [4.654, 8.32, 7.608], [8.534, 1.613, 11.125], [6.427, 8.687, 10.077], [7.579, 8.41, 7.899], [7.849, 2.363, 8.338], [8.003, 0.688, 12.502], [9.134, 9.117, 5.827], [7.13, 9.85, 12.245], [1.551, 3.405, 7.65], [7.006, 4.421, 9.924], [1.189, 8.236, 9.052], [5.214, 0.768, 11.206], [10.305, 5.826, 10.629], [4.807, 8.548, 11.899], [7.139, 3.821, 8.418], [3.366, 6.082, 11.994], [9.204, 5.132, 5.456], [2.395, 5.02, 11.313], [6.347, 9.361, 5.794], [3.873, 10.435, 6.196], [2.246, 4.957, 9.646], [5.509, 10.095, 12.21], [7.524, 7.031, 5.712], [6.438, 6.501, 11.658], [10.244, 1.36, 9.0], [2.306, 0.413, 6.338], [0.856, 2.437, 13.05], [7.704, 5.474, 6.05], [7.001, 9.549, 8.894], [0.225, 5.644, 5.843], [2.143, 3.384, 6.108], [7.676, 8.526, 6.274], [5.615, 3.677, 7.889], [6.231, 4.824, 5.644], [2.024, 1.841, 5.604], [4.824, 6.694, 9.757], [7.319, 8.871, 15.101], [0.423, 7.21, 5.387], [0.58, 5.734, 7.437], [1.295, 9.807, 5.672], [1.266, 4.502, 5.279], [0.193, 8.676, 6.112], [5.613, 7.572, 10.841], [7.392, 5.242, 11.297], [8.705, 1.428, 9.476], [8.852, 5.941, 11.249], [3.852, 0.959, 14.067], [2.953, 0.786, 15.408], [2.033, 2.136, 12.01], [9.031, 6.569, 21.546], [1.737, 1.643, 10.499], [7.281, 9.322, 23.319], [5.534, 8.033, 22.94], [2.006, 5.226, 17.65], [2.035, 4.049, 21.356], [7.204, 7.963, 19.518], [3.785, 1.639, 23.378], [0.45, 8.034, 19.525], [0.06, 4.182, 14.856], [3.797, 2.745, 19.077], [9.037, 2.79, 22.944], [0.283, 0.205, 21.845], [5.539, 4.041, 21.359], [0.287, 1.639, 23.373], [10.321, 8.619, 15.511], [1.961, -0.105, 17.727], [9.086, 7.578, 17.862], [9.032, 8.034, 22.938], [9.074, 9.02, 19.277], [3.778, 9.323, 23.314], [7.282, 6.881, 23.366], [8.998, -0.215, 17.628], [0.235, 0.709, 15.863], [3.887, 7.97, 19.209], [7.336, 5.177, 19.705], [7.283, 5.45, 21.84], [8.925, 10.029, 15.402], [9.015, 5.086, 17.742], [0.374, 2.664, 19.459], [5.54, 9.187, 19.209], [7.18, 2.694, 19.411], [2.038, 3.874, 19.187], [3.78, 6.883, 23.366], [3.783, 4.078, 23.311], [0.206, 1.2, 18.039], [2.158, 9.075, 19.277], [0.279, 9.324, 23.31], [3.781, 5.452, 21.84], [7.34, 6.496, 18.144], [5.484, 0.103, 17.756], [7.287, 1.637, 23.38], [3.784, 0.205, 21.852], [0.285, 4.08, 23.307], [5.495, 3.884, 19.18], [5.537, 9.292, 21.361], [2.034, 6.571, 21.542], [5.537, 2.787, 22.946], [2.036, 1.319, 21.557], [0.268, 5.149, 19.711], [5.533, 6.565, 21.549], [3.76, -0.057, 19.724], [2.03, 9.295, 21.356], [9.035, 4.044, 21.356], [2.036, 2.791, 22.942], [5.536, 1.316, 21.564], [1.58, 9.349, 15.857], [7.326, -0.034, 19.658], [9.034, 1.32, 21.56], [7.285, 0.202, 21.853], [9.052, 2.36, 17.756], [7.768, 3.76, 14.962], [7.444, 6.429, 15.971], [2.032, 8.035, 22.935], [2.079, 7.893, 17.259], [7.287, 1.216, 18.004], [0.282, 5.454, 21.834], [7.288, 4.077, 23.314], [9.027, 9.294, 21.359], [9.061, 3.754, 19.285], [6.44, 2.459, 15.233], [0.284, 6.884, 23.362], [9.168, 3.222, 13.194], [5.804, 2.638, 17.17], [3.741, 5.157, 19.725], [5.427, 2.835, 11.961], [4.638, 2.392, 14.185], [0.841, 5.306, 11.773], [9.014, 5.143, 15.7], [3.731, 6.423, 17.851], [9.208, 0.363, 13.503], [0.394, 6.531, 18.077], [5.141, 7.151, 14.865], [3.696, 1.208, 17.707], [0.194, -0.001, 19.681], [1.18, 2.488, 15.266], [4.925, 10.275, 13.745], [2.431, 8.712, 14.247], [3.742, 7.453, 13.478], [7.518, 0.994, 15.908], [1.8, 2.503, 17.316]]}, "run_times": ["melt and quench of 2 cells with the learned potential PET-MAD, 64 runs (163 atoms): 2,152 to 5,158 s each on 4 vCPUs (AMD EPYC, Intel Xeon).", "r²SCAN relaxation, 127 runs (163 atoms): 127 to 1,056 s each on 16 vCPUs (AMD EPYC, Intel Xeon).", "HSE06 single point, 4 runs (163 atoms): 449 to 488 s each on 16 vCPUs (AMD EPYC)."]}